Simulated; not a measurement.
{"formula": "LiOsO2F2", "space_group": "P2_1/c", "property": "band gap", "method": {"name": "HSE06, without phonons or spin–orbit coupling", "program": "dft", "known_error": "In our one test on a magnet of a 4d or 5d metal HSE06's gap was about 2 eV wider than the measured one, and in 44 magnetic insulators of 3d metals it missed by 0.7 eV on average."}, "notes": ["Whether the gap is direct is judged in the zone of the magnetic cell, which is twice as large as the crystal's primitive cell and folds its bands.", "Spin–orbit coupling, which is left out, may change this gap.", "The remaining notes are on the crystal's structure and ground state.", "The magnetic orders were compared without spin–orbit coupling, which is strong on Os, and can change which is lowest.", "r²SCAN can choose the wrong magnetic order, or give one to a crystal that really has none."], "caution": "The crystal's structure or ground state is in some doubt; see the notes after the results.", "structure": {"cell": {"a": 7.455, "b": 4.978, "c": 7.079, "beta": 101.98}, "sites": [["Li", "4e", 0.1448, 0.2321, 0.3478], ["Os", "4e", 0.3346, 0.7401, 0.1975], ["O", "4e", 0.3134, 0.6092, 0.939], ["O", "4e", 0.448, 0.0737, 0.8072], ["F", "4e", 0.0925, 0.5642, 0.1934], ["F", "4e", 0.1931, 0.0646, 0.0905]], "relaxed_in": "r²SCAN", "starting_structure": "a guess, made by putting other elements into another crystal's structure, and relaxing or resizing it with learned potentials"}, "values": {"band_gap_eV": 1.96, "gap_type": "indirect", "least_direct_gap_eV": 2.07, "band_gap_with_spin_orbit_eV": null}, "ground_state": {"method": "r²SCAN", "program": "dft", "energy_above_hull_meV_per_atom": 9, "band_gap_eV": 0.84, "band_gap_with_spin_orbit_eV": 0.58, "magnetic_order": "antiferromagnetic"}, "notes_on_the_results": {"notes": ["HSE06 with spin–orbit coupling isn't set up here for magnets. The change that the coupling makes in r²SCAN would leave a gap of 1.70 eV, but what it does to this partly filled shell there needn't hold in HSE06.", "The remaining notes are on the crystal's structure and ground state.", "The crystal lies 9 meV per atom above another structure of this formula, one from our own calculations in space group I4_1md.", "The ground state's band edges weren't searched for again with spin–orbit coupling, so its gap with that may be too wide."]}, "run_times": {"this_property": ["HSE06 single point with band energies (48 atoms, 18 k-points, bands at 10 k-points, spin-polarised): 2.1 min on 32 vCPUs (Intel Xeon)."]}}